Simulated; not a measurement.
{"formula": "MnPd4Au2", "space_group": "P1", "property": "magnetic ground state among collinear orders", "method": {"name": "r²SCAN", "program": "dft", "known_error": "On metals of V to Ni other than oxides and halides in our tests, it told rightly whether a magnet has a net moment or is an antiferromagnet in 82 of 96, made strong magnets' net moments 14% too large on average, and gave moments to 13 of 22 that have no magnetic order. Its competing phases and elements may have used any of our builds. Put on one zero, their energies agreed within 0.13 meV per atom in nine of ten, but about one magnetic run in fifty ended in another state."}, "notes": ["The moments are spins alone, and a site's is that within a sphere whose radius is about 0.4 of its atom's shortest bond.", "A label such as Mn1 counts that element's sites, in the structure's order.", "The values with spin–orbit coupling rest on a further run, with no atom moved and the spins started along c. All the others leave it out.", "Plain r²SCAN's moments in the antiferromagnetic metals that we tested were about right where the measured ones are large, but 1 to 2 μB too high where those are about 2 μB or less. Plain r²SCAN also gives moments, small or large, to many metals that have no magnetic order."], "caution": "Some of these results are doubtful; see the notes after them.", "values": {"magnetic_order": "antiferromagnetic", "kind_of_order_is_decided_in_this_method": true, "net_moment_μB_per_formula_unit": 0.0, "site_moments_μB": {"Mn1": [4.25, -4.25], "Mn2": [4.25, -4.25], "Pd1": [0.06, -0.06], "Pd2": [0.07, -0.07], "Pd3": [0.04, -0.04], "Pd4": [0.04, -0.04], "Pd7": [0.04, -0.04]}, "with_spin_orbit": {"sizes_of_spin_moments_μB": {"Mn": 4.24}}, "without_it_on_the_same_k_points": {"sizes_of_spin_moments_μB": {"Mn": 4.25}}, "list_of_orders": [{"order": "the ground state's order (spins opposed in none of the Mn1–Mn2 pairs at 4.05 Å, none at 4.76 Å, all at 4.79 Å and all at 4.88 Å)", "energy_meV_per_magnetic_atom": -19.4}, {"order": "spins opposed in none of the Mn1–Mn2 pairs at 4.05 Å, all at 4.76 Å, none at 4.79 Å and none at 4.88 Å", "energy_meV_per_magnetic_atom": -19.0}, {"order": "spins opposed in none of the Mn1–Mn2 pairs at 4.05 Å, all at 4.76 Å, none at 4.79 Å and all at 4.88 Å", "energy_meV_per_magnetic_atom": -18.2}, {"order": "spins opposed in none of the Mn1–Mn2 pairs at 4.05 Å, none at 4.76 Å, all at 4.79 Å and none at 4.88 Å", "energy_meV_per_magnetic_atom": -17.2}, {"order": "spins opposed in all of the Mn1–Mn2 pairs at 4.05 Å, none at 4.76 Å, all at 4.79 Å and all at 4.88 Å", "energy_meV_per_magnetic_atom": -13.6}, {"order": "parallel spins", "energy_meV_per_magnetic_atom": 0}]}, "structure": {"cell": {"a": 4.863, "b": 7.409, "c": 7.426, "alpha": 60.21, "beta": 83.84, "gamma": 70.96}, "sites": [["Mn", "1a", 0, 0, 0], ["Mn", "1a", 0.4974, 0.7877, 0.6263], ["Pd", "1a", 0.4871, 0.5129, 0.4869], ["Pd", "1a", 0.4872, 0.6529, 0.0588], ["Pd", "1a", 0.4912, 0.0729, 0.7751], ["Pd", "1a", 0.4939, 0.932, 0.2014], ["Pd", "1a", 0.9873, 0.5838, 0.2746], ["Pd", "1a", 0.9902, 0.4339, 0.7019], ["Pd", "1a", 0.9922, 0.2865, 0.1303], ["Pd", "1a", 0.9928, 0.861, 0.4211], ["Au", "1a", 0.49, 0.2192, 0.345], ["Au", "1a", 0.4959, 0.3602, 0.9134], ["Au", "1a", 0.9884, 0.7174, 0.8512], ["Au", "1a", 0.9911, 0.1487, 0.5639]], "relaxed_in": "r²SCAN", "starting_structure": "a calculated one from the Alexandria database"}, "ground_state": {"method": "r²SCAN", "program": "dft", "energy_above_hull_meV_per_atom": 17}, "notes_on_the_results": {"notes": ["By their coarse meshes of k-points, the list's energies can be several meV off.", "Spins are parallel out to 4.76 Å, and opposed in all of the Mn1–Mn2 pairs at 4.78 Å and in all of the Mn1–Mn1 pairs at 4.86 Å. The spins form (100) layers 2.3 Å apart, two up and two down.", "This is the lowest state found from 16 collinear starts. The list's distances and energies, per Mn, are from rougher runs with fewer k-points, on the structure relaxed from parallel spins. With the two compared states relaxed and with the full k-points, this state lies 19.0 meV per Mn below parallel spins. The list leaves out further states, from −13.4 up."]}}